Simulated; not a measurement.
{"property": "formation energy and charge levels of a defect in a 2D semiconductor or insulator", "host": "monolayer MoSe₂ (2H)", "formula": "MoSe2", "defect": "Ru on a site of Mo beside O on a site of Se", "symbol": "Ru_Mo–O_Se", "series": ["Atoms on a site of Mo, beside O on a site of Se, in monolayer MoSe₂, with what is put in changing", "Monolayers with Ru on the site of a cation beside O on the site of an anion, with the host changing"], "method": "Plane-wave PAW DFT in our DFT code, on a free-standing monolayer that repeats only in its plane, with no symmetry and no vibrations. r²SCAN+rVV10 made 87 rough relaxations in a cell of 48 sites at one k-point, from different sites, remade bonds, random moves and net spins, and from the lowest neutral shapes among 120 relaxations in a learned potential. The search had no starts from the learned potential PET-MAD. In 3,051 other cases its starts gave a neutral form over 0.1 eV (4% of a typical gap) below the other first starts' in 1.0%, and such a form of another defect in 2.4%. That test covered only neutral states. r²SCAN+rVV10 relaxed the lowest few at each charge in the main cell of 108 sites at Γ, and HSE06, which has no dispersion here, relaxed the lowest few of those, and each charge's shape at the next. r²SCAN+rVV10 also tried HSE06's lowest. rev-vdW-DF2 relaxed only r²SCAN+rVV10's lowest, or failing that HSE06's. Each of these three functionals has its own lattice, which is held. Forces were brought under 0.025 eV/Å. The charges from −2 to +2 were tried. The screened hybrid is a single point on HSE06's structure. It is r²SCAN with a share of exact exchange that follows the sheet's calculated screening, from 6% at short range to 100% at long range. Spin–orbit coupling is only in the values that name it, which are single points with any moment along the normal. Each listed charge's lowest state in the main cell was tested by our DFT code's search for lower electronic states. A charged cell is corrected to a lone defect by our own form of the dielectric-slab correction (after Komsa and others, Phys. Rev. X 4, 031044), with r²SCAN+rVV10's static polarisabilities and the far atoms' potentials. The large cell has 243 sites.", "lab_check_and_known_error": "This kind missed its lab check for levels, sites and ionisation energies, and passed it for the type of doping. The levels were measured by tunnelling in Mo and W dichalcogenides on substrates, while these sheets are free, and are themselves uncertain by 0.1 to 0.35 eV. With spin–orbit shifts added, HSE06's one-electron levels missed 21 measured depths by 0.30 eV on average (14% of the gap, against a mark of 10%), mostly by being shallower, and ordered 87% of clearly different pairs rightly. Its charge transition levels missed 12 by 0.29 eV (15%), the screened hybrid's by 0.27 (14%), and both ordered only 55% rightly. HSE06 had the measured type of doping in 24 of 26 cases, and the site, shape or spin in 10 of 14, some of them measured on thicker crystals, and two hosts' ionisation energies missed by 3% on average. Before doubtful measurements were set aside those were 25 of 29, 10 of 15 and, for three hosts, 6%. No formation energy was checked against a measurement. In r²SCAN+rVV10, and mostly in Mo and W dichalcogenides, a cell about twice as large moved formation energies and levels by 0.02 eV on average (under 1% of the mean energy or gap), though a shallow carrier's can move by 0.2. In that functional VASP repeated 49 formation energies to 0.02 eV on average (0.7% of their mean size), and 99 levels to under 0.01 eV (0.3% of the gap). In 59 cases from across this kind, a search with three times the starts found an HSE06 state that was over 0.1 eV lower (4% of a typical gap) at 10 of 195 charges, by up to 0.85 eV, though at none in a Mo or W dichalcogenide.", "definitions": "A defect counts as named while its guests stay near their sites and no other atom leaves its own by most of a bond. Other defects of the same atoms, such as swaps, weren't searched in full. Charge transition levels are thermodynamic, between the lowest shapes and spins found at each charge, and include the weakly screened energy of charging a sheet in vacuum. Of the band gaps, only the screened hybrid's and G₀W₀'s have that energy too, so a level just beyond another method's edge (a negative depth) can be inside a free sheet's gap. The screened hybrid's depths can be a few tenths of an eV too large, as its gap is mostly wider than G₀W₀'s and lacks spin–orbit coupling. A substrate or a dielectric would narrow the gap, and make donors and acceptors shallower. A carrier spreads over the cell if its mean weight on the outer half of the atoms is over 60% of that on all. A charge that is only such a carrier isn't counted, and a method that doesn't hold a charge has no value for its levels. A defect that is positive at mid-gap acts as a donor, and one that is negative as an acceptor, while a neutral one may still be a deep trap. There two charges are given where a level lies within 0.1 eV, and a neutral defect's spread carrier counts as given up. The screening length is 2π times the in-plane polarisability. One-electron levels are Kohn–Sham eigenvalues above that method's valence band, aligned by the far atoms with no charge correction. They're among the ten bands on either side of the last filled one, less those that spread over the cell. Without spin or spin–orbit coupling each holds two electrons. HSE06's solid reservoirs have r²SCAN+rVV10's cells, which are scaled to its own minimum unless they hold layers, chains or molecules. In a limit that is rich in one of the host's elements, the monolayer sets the other's, and no further compound is considered. A method in which the monolayer is unstable against its elements has no such limits. Heights count from the bent sheet, and nearest atoms are in Å from the defect's middle, with z along the normal. Moments are Hirshfeld's. A small v is a vacancy.", "notes": ["HSE06 suits metals poorly, so its formation energies that rest on metallic Ru are less sure, though the levels don't rest on that. In HSE06, r²SCAN+rVV10 and rev-vdW-DF2 that metal has a cohesion of about 5.3, 6.7 and 7.2 eV an atom.", "Ru_Mo–O_Se(-1) has opposed moments in HSE06, which favours them, so it may be a broken-symmetry stand-in for the true spin state. Its largest moment is 0.7 μB there, and 0.5 in r²SCAN+rVV10.", "In HSE06 the level to the charge -2 lies well inside the conduction band, and isn't listed.", "In the screened hybrid the charge +2 is stable over less than 0.15 eV, which is within the method's error."], "host_values": {"lattice_constants_Å": {"HSE06": [3.281], "r²SCAN+rVV10": [3.304], "rev-vdW-DF2": [3.304]}, "bonds_in_HSE06_Å": {"Mo–Se": [2.51]}, "band_gap_eV": {"HSE06": 1.98, "screened hybrid": 2.44, "r²SCAN+rVV10": 1.57, "rev-vdW-DF2": 1.49, "r²SCAN+rVV10 with spin–orbit coupling": 1.46, "G₀W₀ from r²SCAN, on HSE06's structure": 2.18}, "valence_band_from_the_vacuum_eV": {"HSE06": -5.72, "screened hybrid": -5.99, "r²SCAN+rVV10": -5.58, "rev-vdW-DF2": -5.53, "r²SCAN+rVV10 with spin–orbit coupling": -5.48}, "static_screening_length_in_r²SCAN+rVV10_Å": 49.5, "carriers_trapped_by_the_perfect_sheet": {"about": "In the same cells and methods, the sheet with no defect was searched for a pair of holes or of electrons that traps itself, from joined atoms and broken bonds, and in HSE06 for a single carrier, from a few distortions. A positive depth means that they are lower trapped than in the band, and a negative one that the state is metastable. No barrier to trapping was calculated, and none of this was checked against a measurement.", "states": [{"carriers": "an electron", "structure_in_HSE06": "No bond is made or broken. The largest moment is 0.53 μB, on Mo.", "transition": "(0/-1)", "below_the_conduction_band_eV": {"HSE06": -0.29, "screened hybrid": -0.07}}]}, "formation_energy_eV_per_formula_unit": {"HSE06": -2.31, "r²SCAN+rVV10": -2.05, "rev-vdW-DF2": -1.85}}, "formation_energy_when_neutral_eV": {"from hcp Ru, O₂ gas, bcc Mo and solid Se (P3_121)": {"HSE06": 1.12, "r²SCAN+rVV10": 0.97, "rev-vdW-DF2": 0.82, "r²SCAN+rVV10 in the large cell": 0.96}, "on the two limits": "They are lower bounds, since a guest's own compounds with the host's elements may form first, which can raise them by several eV.", "Mo-rich, with Ru from hcp Ru and O from O₂ gas": {"HSE06": -0.04, "r²SCAN+rVV10": -0.05, "rev-vdW-DF2": -0.11}, "Se-rich, with Ru from hcp Ru and O from O₂ gas": {"HSE06": -1.19, "r²SCAN+rVV10": -1.08, "rev-vdW-DF2": -1.03}}, "energy_to_part_it_into_its_two_neutral_defects_eV": {"HSE06": -0.17, "r²SCAN+rVV10": -0.18, "rev-vdW-DF2": -0.2}, "charge_with_the_Fermi_level_at_mid_gap": {"HSE06": "0", "screened hybrid": "0", "r²SCAN+rVV10": "0", "rev-vdW-DF2": "0"}, "charges_stable_within_the_gap": {"HSE06": [1, 0, -1], "screened hybrid": [2, 1, 0, -1]}, "charge_transition_levels": [{"transition": "(+2/+1)", "from_the_vacuum_eV": {"HSE06": -6.02, "screened hybrid": -5.97, "r²SCAN+rVV10": -5.98, "rev-vdW-DF2": -5.91, "r²SCAN+rVV10 with spin–orbit coupling": -5.97, "r²SCAN+rVV10 in the large cell": -6.0}, "above_the_valence_band_eV": {"HSE06": -0.3, "screened hybrid": 0.02, "r²SCAN+rVV10": -0.4, "rev-vdW-DF2": -0.38, "r²SCAN+rVV10 with spin–orbit coupling": -0.49, "r²SCAN+rVV10 in the large cell": -0.42}, "below_the_conduction_band_eV": {"HSE06": 2.28, "screened hybrid": 2.42, "r²SCAN+rVV10": 1.97, "rev-vdW-DF2": 1.87, "r²SCAN+rVV10 with spin–orbit coupling": 1.96, "r²SCAN+rVV10 in the large cell": 1.99}}, {"transition": "(+1/0)", "from_the_vacuum_eV": {"HSE06": -5.13, "screened hybrid": -5.06, "r²SCAN+rVV10": -5.08, "rev-vdW-DF2": -5.14, "r²SCAN+rVV10 with spin–orbit coupling": -5.08, "r²SCAN+rVV10 in the large cell": -5.08}, "above_the_valence_band_eV": {"HSE06": 0.59, "screened hybrid": 0.93, "r²SCAN+rVV10": 0.5, "rev-vdW-DF2": 0.39, "r²SCAN+rVV10 with spin–orbit coupling": 0.4, "r²SCAN+rVV10 in the large cell": 0.5}, "below_the_conduction_band_eV": {"HSE06": 1.38, "screened hybrid": 1.51, "r²SCAN+rVV10": 1.08, "rev-vdW-DF2": 1.1, "r²SCAN+rVV10 with spin–orbit coupling": 1.06, "r²SCAN+rVV10 in the large cell": 1.07}}, {"transition": "(0/-1)", "from_the_vacuum_eV": {"HSE06": -3.99, "screened hybrid": -3.97, "r²SCAN+rVV10": -4.03, "rev-vdW-DF2": -4.01, "r²SCAN+rVV10 with spin–orbit coupling": -4.02, "r²SCAN+rVV10 in the large cell": -4.02}, "above_the_valence_band_eV": {"HSE06": 1.74, "screened hybrid": 2.01, "r²SCAN+rVV10": 1.55, "rev-vdW-DF2": 1.53, "r²SCAN+rVV10 with spin–orbit coupling": 1.46, "r²SCAN+rVV10 in the large cell": 1.56}, "below_the_conduction_band_eV": {"HSE06": 0.24, "screened hybrid": 0.42, "r²SCAN+rVV10": 0.02, "rev-vdW-DF2": -0.03, "r²SCAN+rVV10 with spin–orbit coupling": 0.01, "r²SCAN+rVV10 in the large cell": 0.01}}], "agreement_of_the_methods": "HSE06, r²SCAN+rVV10 and rev-vdW-DF2 agree on the sign of the formation energy from the elements, and span 0.30 eV, or 27% of the largest. HSE06, screened hybrid, r²SCAN+rVV10 and rev-vdW-DF2 agree on its charge at mid-gap. From the vacuum, the 4 functionals' (+2/+1) levels span 0.11 eV, or 6% of HSE06's gap. From the vacuum, the 4 functionals' (+1/0) levels span 0.08 eV, or 4% of HSE06's gap. From the vacuum, the 4 functionals' (0/-1) levels span 0.06 eV, or 3% of HSE06's gap.", "states": [{"charge": 2, "method": "HSE06", "net_spin_μB": 0, "structure": "One Ru lies 0.08 Å along the normal and 0.12 Å sideways from a site of Mo, with 1 O at 2.08 Å, 5 Se at 2.48 (×3) and 2.50 (×2) Å and 6 Mo at 3.07 (×2), 3.26 (×2) and 3.37 (×2) Å. One O lies 0.68 Å inwards from a site of Se, with 2 Mo at 2.03 Å and 1 Ru at 2.08 Å. The two sites are 2.51 Å apart. The Ru and the O are 2.08 Å apart.", "Bader_charges_e": ["Ru +0.43", "O -1.03"], "one_electron_levels_in_the_gap_eV": {"HSE06": ["1.14: empty, 51% on Mo, 28% on Se, 19% on Ru", "1.29: empty, 50% on Mo, 24% on Se, 21% on Ru, 5% on O", "1.44: empty, 41% on Mo, 36% on Se, 21% on Ru"], "r²SCAN+rVV10 with spin–orbit coupling": ["0.63 (×2): empty", "0.76 (×2): empty", "0.92 (×2): empty", "1.33 (×2): empty", "1.46 (×2): empty"]}, "charge_correction_eV": 2.82, "nearest_atoms": ["Ru 0.00 -0.90 -0.14", "O 0.00 0.90 0.90", "Mo -1.53 1.76 -0.11", "Mo 1.53 1.76 -0.12", "Se 1.57 -1.88 1.55", "Se -1.57 -1.88 1.55", "Se 1.62 -1.96 -1.68", "Se -1.62 -1.96 -1.68", "Se 0.00 0.86 -1.89", "Se 3.18 0.88 1.59", "Se -3.18 0.88 1.59", "Se 1.60 3.63 1.58", "Se -1.60 3.63 1.58", "Mo 1.63 -3.84 -0.02", "Mo -1.63 -3.84 -0.02", "Mo -3.26 -1.01 -0.05", "Mo 3.26 -1.01 -0.05", "Mo 0.00 4.63 -0.06"]}, {"charge": 1, "method": "HSE06", "net_spin_μB": 1, "structure": "One Ru lies 0.10 Å along the normal and 0.28 Å sideways from a site of Mo, with 1 O at 2.06 Å, 5 Se at 2.44, 2.49 (×2) and 2.52 (×2) Å and 6 Mo at 2.98 (×2), 3.25 (×2) and 3.57 (×2) Å. One O lies 0.65 Å inwards and 0.14 Å sideways from a site of Se, with 2 Mo at 2.02 Å and 1 Ru at 2.06 Å. The two sites are 2.52 Å apart. The Ru and the O are 2.06 Å apart.", "largest_moments_μB": ["Mo 0.39", "Mo 0.39", "Ru 0.26"], "Bader_charges_e": ["Ru +0.45", "O -1.03"], "one_electron_levels_in_the_gap_eV": {"HSE06": ["0.16: up, filled, 56% on Mo, 28% on Se, 14% on Ru", "1.52: up, empty, 54% on Mo, 23% on Se, 18% on Ru", "1.69: up, empty, 53% on Mo, 34% on Se, 13% on Ru", "1.36: down, empty, 56% on Mo, 27% on Se, 16% on Ru", "1.59: down, empty, 51% on Mo, 24% on Se, 22% on Ru", "1.84: down, empty, 49% on Mo, 35% on Se, 15% on Ru"], "r²SCAN+rVV10 with spin–orbit coupling": ["0.24: filled", "0.88: empty", "0.98: empty", "1.04: empty", "1.18: empty", "1.28: empty"]}, "charge_correction_eV": 0.71, "nearest_atoms": ["Ru 0.00 -0.88 -0.16", "O 0.00 0.88 0.92", "Mo -1.53 1.68 -0.12", "Mo 1.53 1.68 -0.12", "Se 1.51 -2.02 1.51", "Se -1.51 -2.01 1.51", "Se 0.00 0.82 -1.92", "Se -1.56 -2.11 -1.65", "Se 1.56 -2.11 -1.65", "Se 3.16 0.75 1.58", "Se -3.16 0.75 1.58", "Se -1.60 3.53 1.58", "Se 1.60 3.53 1.58", "Mo 3.24 -1.14 -0.06", "Mo -3.24 -1.14 -0.06", "Mo 1.63 -4.05 -0.02", "Mo -1.63 -4.05 -0.02", "Mo 0.00 4.53 -0.06"]}, {"charge": 0, "method": "HSE06", "net_spin_μB": 0, "structure": "One Ru lies 0.11 Å along the normal and 0.40 Å sideways from a site of Mo, with 1 O at 2.05 Å, 5 Se at 2.41, 2.49 (×2) and 2.53 (×2) Å and 4 Mo at 2.91 (×2) and 3.24 (×2) Å. One O lies 0.63 Å inwards and 0.22 Å sideways from a site of Se, with 2 Mo at 2.01 Å and 1 Ru at 2.05 Å. The two sites are 2.52 Å apart. The Ru and the O are 2.05 Å apart.", "Bader_charges_e": ["Ru +0.45", "O -1.03"], "one_electron_levels_in_the_gap_eV": {"HSE06": ["0.47: filled, 60% on Mo, 27% on Se, 12% on Ru", "1.72: empty, 57% on Mo, 23% on Se, 18% on Ru"], "r²SCAN+rVV10 with spin–orbit coupling": ["0.54 (×2): filled", "1.19 (×2): empty"]}, "nearest_atoms": ["Ru 0.00 -0.86 -0.18", "O 0.00 0.86 0.94", "Mo -1.52 1.62 -0.13", "Mo 1.52 1.62 -0.13", "Se 1.45 -2.12 1.47", "Se -1.45 -2.12 1.47", "Se 0.00 0.79 -1.95", "Se -1.50 -2.22 -1.63", "Se 1.50 -2.22 -1.63", "Se -1.60 3.46 1.58", "Se 1.60 3.46 1.58", "Se -3.15 0.66 1.57", "Se 3.15 0.66 1.57", "Mo 3.22 -1.24 -0.07", "Mo -3.22 -1.24 -0.07", "Mo 1.59 -4.21 -0.02", "Mo -1.60 -4.21 -0.02", "Mo 0.00 4.46 -0.07"], "next_states_found": [{"higher_by_eV": {"HSE06": 0.28}, "net_spin_μB": 0, "structure": "One Ru lies 0.28 Å along the normal and 0.21 Å sideways from a site of Mo, with 5 Se at 2.40 (×2), 2.45 and 2.48 (×2) Å and 6 Mo at 3.12 (×2), 3.26 (×2) and 3.42 (×2) Å. One O lies 0.49 Å inwards and 0.40 Å sideways from a site of Se, with 2 Mo at 1.94 Å. The two sites are 2.51 Å apart. The Ru and the O are 2.91 Å apart."}, {"higher_by_eV": {"HSE06": 0.29}, "net_spin_μB": 2, "structure": "One Ru lies 0.10 Å along the normal and 0.25 Å sideways from a site of Mo, with 1 O at 2.09 Å, 5 Se at 2.45 (×2), 2.49 (×2) and 2.52 Å and 6 Mo at 2.96, 3.09, 3.18, 3.43, 3.48 and 3.55 Å. One O lies 0.66 Å inwards and 0.13 Å sideways from a site of Se, with 2 Mo at 2.02 Å and 1 Ru at 2.09 Å. The two sites are 2.52 Å apart. The Ru and the O are 2.10 Å apart."}]}, {"charge": -1, "method": "HSE06", "net_spin_μB": 1, "structure": "One Ru lies 0.11 Å along the normal and 0.41 Å sideways from a site of Mo, with 1 O at 2.06 Å, 5 Se at 2.42, 2.47, 2.51 (×2) and 2.54 Å and 4 Mo at 2.88, 2.95, 3.19 and 3.45 Å. One O lies 0.63 Å inwards and 0.23 Å sideways from a site of Se, with 2 Mo at 2.01 Å and 1 Ru at 2.06 Å. The two sites are 2.52 Å apart. The Ru and the O are 2.05 Å apart.", "largest_moments_μB": ["Mo 0.66", "Mo -0.35", "Mo 0.34", "Ru 0.29", "Mo -0.11"], "Bader_charges_e": ["Ru +0.48", "O -1.04"], "one_electron_levels_in_the_gap_eV": {"HSE06": ["0.58: up, filled, 56% on Mo, 28% on Se, 14% on Ru", "0.95: up, filled, 56% on Mo, 27% on Se, 15% on Ru", "0.62: down, filled, 56% on Mo, 27% on Se, 15% on Ru"], "r²SCAN+rVV10 with spin–orbit coupling": ["0.68: filled", "0.74: filled", "1.01: filled"]}, "charge_correction_eV": 0.73, "nearest_atoms": ["Ru -0.04 -0.86 -0.18", "O 0.04 0.86 0.94", "Mo 1.56 1.62 -0.13", "Mo -1.49 1.62 -0.13", "Se 1.50 -2.07 1.43", "Se -1.43 -2.12 1.47", "Se 1.57 -2.17 -1.60", "Se 0.04 0.79 -1.95", "Se -1.49 -2.23 -1.64", "Se -1.55 3.46 1.58", "Se 1.65 3.45 1.58", "Se 3.20 0.65 1.56", "Se -3.11 0.65 1.56", "Mo -3.20 -1.25 -0.07", "Mo 3.39 -1.28 -0.06", "Mo 1.68 -4.18 -0.02", "Mo -1.58 -4.21 -0.02", "Mo 0.05 4.46 -0.07", "Se -3.21 0.66 -1.71"], "next_states_found": [{"higher_by_eV": {"HSE06": 0.16}, "net_spin_μB": 1, "structure": "One Ru lies 0.29 Å along the normal and 0.37 Å sideways from a site of Mo, with 5 Se at 2.38, 2.42 (×2), 2.48 and 2.52 Å and 5 Mo at 3.00, 3.07, 3.16, 3.45 and 3.47 Å. One O lies 0.53 Å inwards and 0.37 Å sideways from a site of Se, with 2 Mo at 1.92 and 1.96 Å. The two sites are 2.51 Å apart. The Ru and the O are 2.99 Å apart."}, {"higher_by_eV": {"HSE06": 0.24}, "net_spin_μB": 3, "structure": "One Ru lies 0.10 Å along the normal and 0.30 Å sideways from a site of Mo, with 1 O at 2.07 Å, 5 Se at 2.44, 2.49 (×2) and 2.52 (×2) Å and 4 Mo at 2.98 (×2), 3.30 and 3.34 Å. One O lies 0.64 Å inwards and 0.16 Å sideways from a site of Se, with 2 Mo at 2.02 Å and 1 Ru at 2.07 Å. The two sites are 2.52 Å apart. The Ru and the O are 2.08 Å apart."}]}], "lowest_neutral_shapes_of_the_search": [{"method": "r²SCAN+rVV10, roughly, in the small cell", "above_the_lowest_eV": 0.0, "net_spin_μB": 0, "structure": "One Ru lies 0.10 Å along the normal and 0.38 Å sideways from a site of Mo, with 1 O at 2.06 Å, 5 Se at 2.42, 2.50 (×2) and 2.55 (×2) Å and 4 Mo at 2.93 (×2), 3.26 and 3.28 Å. One O lies 0.62 Å inwards and 0.20 Å sideways from a site of Se, with 2 Mo at 2.03 Å and 1 Ru at 2.06 Å. The two sites are 2.53 Å apart. The Ru and the O are 2.06 Å apart."}, {"method": "r²SCAN+rVV10, roughly, in the small cell", "above_the_lowest_eV": 0.17, "net_spin_μB": 0, "structure": "One Ru lies 0.28 Å along the normal and 0.21 Å sideways from a site of Mo, with 5 Se at 2.41 (×2), 2.45 and 2.49 (×2) Å and 6 Mo at 3.15 (×2), 3.29 (×2) and 3.45 (×2) Å. One O lies 0.48 Å inwards and 0.41 Å sideways from a site of Se, with 2 Mo at 1.96 Å. The two sites are 2.52 Å apart. The Ru and the O are 2.94 Å apart."}, {"method": "r²SCAN+rVV10, roughly, in the small cell", "above_the_lowest_eV": 0.35, "net_spin_μB": 0, "structure": "One Ru lies 0.07 Å along the normal and 0.26 Å sideways from a site of Mo, with 1 O at 2.14 Å, 5 Se at 2.42, 2.45 and 2.52 (×3) Å and 5 Mo at 3.02, 3.07, 3.17 and 3.42 (×2) Å. One O lies 0.72 Å inwards and 0.07 Å sideways from a site of Se, with 2 Mo at 2.03 and 2.09 Å and 1 Ru at 2.14 Å. The two sites are 2.52 Å apart. The Ru and the O are 2.14 Å apart."}, {"method": "r²SCAN+rVV10, roughly, in the small cell", "above_the_lowest_eV": 0.36, "net_spin_μB": 2, "structure": "One Ru lies 0.16 Å along the normal and 0.15 Å sideways from a site of Mo, with 5 Se at 2.41, 2.46 (×2), 2.50 and 2.59 Å, 1 O at 2.43 Å and 6 Mo at 3.15, 3.17, 3.22, 3.31, 3.39 and 3.47 Å. One O lies 0.64 Å inwards and 0.16 Å sideways from a site of Se, with 2 Mo at 2.00 Å and 1 Ru at 2.43 Å. The two sites are 2.53 Å apart. The Ru and the O are 2.43 Å apart."}], "run_times": ["r²SCAN+rVV10 single point in our DFT code (48 atoms): 16 s on 4 vCPUs (AMD EPYC).", "r²SCAN+rVV10 rough relaxations of the search, up to eight in turn, in our DFT code, 18 runs (48 atoms): 105 to 1,909 s each on 4 vCPUs (AMD EPYC 9755).", "relaxations with a learned potential, and not DFT (48 atoms): 3 s on one shared H100.", "r²SCAN+rVV10 single point in our DFT code, 7 runs (108 atoms): 47 to 431 s each on 16 vCPUs (AMD EPYC, AMD EPYC 9755, Intel Xeon 6975P-C).", "r²SCAN+rVV10 relaxation in our DFT code, 16 runs (108 atoms): 108 to 846 s each on 16 vCPUs (AMD EPYC 9755, Intel Xeon 6975P-C).", "HSE06 single point in our DFT code (108 atoms): 20 s on one H200.", "HSE06 relaxation in our DFT code, 22 runs (108 atoms): 17 to 54 s each on one H100.", "HSE06 search for a lower electronic state in our DFT code, 6 runs (108 atoms): 69 to 101 s each on one H100.", "r²SCAN+rVV10 search for a lower electronic state in our DFT code, 6 runs (108 atoms): 636 to 1,966 s each on 16 vCPUs (AMD EPYC 9755, Intel Xeon Platinum 8488C).", "screened hybrid single point in our DFT code (108 atoms): 43 s on one H200.", "screened hybrid single point with a search for a lower electronic state in our DFT code, 5 runs (108 atoms): 62 to 196 s each on one H100.", "rev-vdW-DF2 single point in our DFT code (108 atoms): 37 s on 16 vCPUs (AMD EPYC).", "rev-vdW-DF2 relaxation with a search for a lower electronic state in our DFT code, 5 runs (108 atoms): 91 to 593 s each on 16 vCPUs (AMD EPYC 9755, Intel Xeon 6975P-C).", "r²SCAN+rVV10 spin–orbit single point in our DFT code (108 atoms): 20 s on one H200.", "r²SCAN+rVV10 spin–orbit single point with a search for a lower electronic state in our DFT code, 5 runs (108 atoms): 25 to 64 s each on one H100.", "r²SCAN+rVV10 single point in our DFT code (243 atoms): 16 s on one H100.", "r²SCAN+rVV10 relaxation in our DFT code, 5 runs (243 atoms): 23 to 43 s each on one H100."]}